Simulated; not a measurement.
{"formula": "Y5CuGa4", "space_group": "P4/mmm", "property": "electric field gradients and quadrupole couplings", "method": {"name": "r²SCAN", "program": "dft", "known_error": "In our tests on 74 crystals, 83 quadrupole couplings of various elements lay typically 10% from the measured ones, and within 25% four times in five, though small ones can be far off."}, "notes": ["The gradients are for atoms at rest. Vzz is the tensor's principal value of largest size. A coupling is the size of eQVzz/h, for the isotope's tabulated quadrupole moment Q (Stone, IAEA, INDC(NDS)-0833, 2021). A site's number counts its element's sites in the structure's order."], "values": {"sites": {"Y1": {"Vzz_1e21_V_per_m2": -0.19, "asymmetry": 0.0}, "Y2": {"Vzz_1e21_V_per_m2": -0.26, "asymmetry": 0.0}, "Y3": {"Vzz_1e21_V_per_m2": 0.39, "asymmetry": 0.0}, "Cu": {"Vzz_1e21_V_per_m2": 0.27, "asymmetry": 0.0, "Vzz_axis": "along c", "isotope": "63Cu", "quadrupole_coupling_size_MHz": 1.42, "highest_NQR_line_MHz": 0.71}, "Ga1": {"Vzz_1e21_V_per_m2": -0.33, "asymmetry": 0.0, "isotope": "69Ga", "quadrupole_coupling_size_MHz": 1.38, "highest_NQR_line_MHz": 0.688}, "Ga2": {"Vzz_1e21_V_per_m2": -2.07, "asymmetry": 0.0, "isotope": "69Ga", "quadrupole_coupling_size_MHz": 8.54, "highest_NQR_line_MHz": 4.27}}}, "structure": {"cell": {"a": 3.535, "c": 17.887}, "sites": [["Y", "1a", 0, 0, 0], ["Y", "2g", 0, 0, 0.2022], ["Y", "2g", 0, 0, 0.4049], ["Cu", "1d", 0.5, 0.5, 0.5], ["Ga", "2h", 0.5, 0.5, 0.1007], ["Ga", "2h", 0.5, 0.5, 0.3043]], "relaxed_in": "r²SCAN", "starting_structure": "a guess, made by putting other elements into a known structure and scaling its cell"}, "ground_state": {"method": "r²SCAN", "program": "dft", "energy_above_hull_meV_per_atom": 99, "magnetic_order": "none"}, "notes_on_the_results": {"notes": ["By Löwdin's projections, Cu's d orbitals hold 9.70 electrons, and dxy + dx²−y² − (dxz + dyz)/2 − dz² is −0.02, with z along the axis of Vzz. These counts move charge from anions to cations, so they compare only between sites with like neighbours, and to about 0.03 electron. A positive imbalance makes Vzz more positive, but uneven p orbitals, which aren't counted, often outweigh it.", "At Y1, Y2, Y3, Ga1 and Ga2, a coarser mesh of k-points may change the gradient by up to a quarter, or by 0.04 × 10²¹ V/m² where it is small."]}, "run_times": {"this_property": ["r²SCAN single point with electric field gradients, 2 runs (10 atoms): 12 s (1,734 k-points) and 13 s (900 k-points) on 16 vCPUs (AMD EPYC).", "r²SCAN single point (10 atoms, 392 k-points): 34 s on 4 vCPUs (AMD EPYC).", "Together these used 8.9 vCPU-minutes."]}}